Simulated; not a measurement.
{"material": "amorphous Zr₅₀Pb₂₅Ti₂₅ oxide", "nominal_atomic_percent": {"O": 63.64, "Pb": 9.09, "Ti": 9.09, "Zr": 18.18}, "how_its_cells_were_made": "The learned potential PET-MAD-S 1.6 cooled 6 melts of about 99 atoms (starting temperature 3900 to 4300 K) at 85 to 95 K/ps, with its pressure corrected to DFT's, to 45% of their starting temperature, and then to 300 K in a few ps. VASP, in r²SCAN+rVV10 without spin, then relaxed each glass's atoms and volume at 0 K. Springs kept the hot anions from pairing. So fast a quench leaves more disorder than a real glass has, and the composition may really crystallise or unmix.", "cell": "Number 1 of 6. One cell's values scatter about the glass's.", "atoms_in_the_cell": {"O": 63, "Pb": 9, "Ti": 9, "Zr": 18}, "structure": {"method": "A learned potential's quench, last relaxed in r²SCAN+rVV10 by our DFT code.", "cubic_cell_side_angstrom": 11.066, "positions_angstrom": {"O": [[7.36, 5.18, 8.71], [2.91, 10.93, 1.44], [6.52, 7.3, 1.02], [6.19, 9.31, 2.59], [6.74, 0.21, 9.4], [9.75, 0.74, 10.37], [2.87, 2.69, 7.67], [9.6, 8.89, 3.0], [8.31, 9.58, 10.75], [5.66, 2.85, 9.45], [0.15, 2.65, 9.16], [8.13, 2.56, 0.03], [4.41, 0.22, 3.49], [9.46, 9.66, 8.07], [1.26, 5.38, 0.6], [5.6, 7.73, 4.6], [3.86, 5.84, 1.39], [4.86, 6.22, 9.73], [9.06, 7.11, 1.02], [7.92, 7.52, 9.09], [9.26, 1.39, 3.72], [9.83, 4.89, 10.36], [5.91, 8.63, 9.89], [6.96, 5.01, 0.1], [1.17, 4.52, 6.81], [1.35, 9.9, 3.5], [2.33, 1.38, 5.14], [2.27, 8.02, 10.74], [6.02, 3.03, 6.76], [5.97, 5.53, 2.96], [2.95, 7.76, 3.1], [3.0, 2.89, 2.6], [10.68, 7.47, 10.04], [6.24, 6.01, 6.37], [8.09, 2.7, 8.4], [0.13, 3.99, 4.42], [10.77, 2.93, 0.99], [9.62, 4.68, 7.48], [0.18, 9.97, 1.03], [10.03, 5.31, 2.29], [2.9, 6.75, 5.7], [0.5, 7.41, 1.91], [4.88, 0.6, 7.23], [3.66, 9.29, 5.66], [8.6, 5.53, 5.28], [4.16, 8.84, 1.19], [8.17, 3.6, 2.69], [8.51, 10.85, 1.87], [10.59, 7.07, 7.36], [1.64, 5.92, 9.01], [0.07, 7.05, 4.62], [3.11, 4.03, 10.17], [8.37, 8.19, 5.95], [0.48, 1.37, 2.85], [8.04, 7.1, 3.29], [5.94, 8.91, 7.23], [8.47, 2.87, 5.61], [10.1, 10.32, 5.25], [7.54, 0.32, 6.98], [0.97, 9.77, 9.2], [0.92, 8.93, 6.58], [3.3, 8.05, 8.17], [5.85, 0.63, 0.97]], "Pb": [[7.16, 2.09, 3.98], [4.6, 4.31, 8.05], [9.59, 1.36, 6.85], [2.02, 5.39, 2.76], [4.53, 3.47, 1.01], [2.75, 3.55, 5.43], [3.94, 9.63, 9.81], [5.79, 10.3, 5.29], [2.62, 0.39, 7.12]], "Ti": [[7.24, 3.65, 9.81], [10.03, 8.98, 6.45], [6.46, 6.87, 10.21], [10.03, 2.63, 10.53], [4.83, 10.53, 1.91], [6.34, 1.42, 7.86], [7.35, 6.96, 5.1], [10.15, 7.13, 3.05], [10.69, 6.17, 0.45]], "Zr": [[4.55, 7.51, 6.54], [2.02, 9.02, 1.59], [9.39, 6.2, 8.82], [1.6, 3.86, 8.71], [7.34, 9.48, 8.53], [7.65, 4.3, 6.75], [1.28, 7.92, 8.46], [5.03, 7.34, 2.57], [10.19, 3.07, 2.97], [7.71, 0.54, 0.13], [2.04, 8.43, 4.9], [10.33, 10.81, 3.16], [7.99, 8.81, 1.69], [10.69, 5.36, 5.87], [2.45, 1.05, 3.13], [2.99, 6.1, 10.61], [7.71, 5.45, 1.96], [10.44, 9.87, 10.31]]}}, "density": {"method": "The volume that VASP's r²SCAN+rVV10 gave after the learned potential's quench.", "known_error": "It was 4% from the measured density (root mean square) in 45 oxide glasses and dense films.", "g_per_cm3": 6.06}, "thermal_conductivity": {"method": "Calculated by the harmonic theory of Allen and Feldman, in r²SCAN+rVV10 without spin, by our plane-wave PAW DFT code. That relaxed the cell's atoms again at its volume, to 0.003 eV/Å, and found its force constants by perturbation theory, at 500 eV and Γ. They were interpolated to 4×4×4 wavevectors, with the long-ranged forces of the Born charges. A mode's diffusivity sums its couplings to the others by the heat flux, and we gave that sum's delta function a Gaussian's standard deviation of 1.1 meV, which is four spacings of the lower half of the modes. The modes have Bose–Einstein statistics, and the structure is frozen at every temperature. Anharmonicity, the long free paths of sound waves, any electrons' heat and a film's interfaces are left out.", "known_error": "It usually reads low, and it failed its check on films. For about 55 bulk oxide glasses at room temperature, it gave a median 0.8 of the measured value, and 0.65 to 1.1 for eight in ten. About a quarter of those were measured as diffusivities, which we multiplied by our own heat capacities. For 19 oxide and nitride films the median was 0.8 too, but that range was 0.5 to 1.6, and it predicted the changes between one laboratory's films no better than assuming none. In–Zn and In–Ga–Zn oxides read 0.45 to 0.75, and no oxide of Hf or Zr could be checked. Other temperatures are nearly unchecked, and the cold values can be much lower still, as Si₃N₄'s was at 100 K.", "at_300_k_w_per_m_k": 0.775, "along_x_y_and_z_at_300_k_w_per_m_k": [0.784, 0.742, 0.799], "by_temperature_w_per_m_k": {"100 K": 0.359, "150 K": 0.517, "200 K": 0.633, "250 K": 0.716, "300 K": 0.775, "400 K": 0.848, "500 K": 0.888, "600 K": 0.912}}, "dielectric_response": {"method": "Perturbation theory in r²SCAN+rVV10 by our DFT code, on a shifted 2×2×2 mesh, with the ions' part from the harmonic modes at Γ. One soft mode can dominate that part in a cell.", "known_error": "These weren't themselves checked against measurements. In 356 oxide cells both constants were a median 2% above those of a method in VASP, whose static constant erred by about 25% against measured oxides. That one was 1.6 to 1.8 times too high for five of nine films with much La or Zr, and only 0.4 to 0.6 of the four highest measured constants, those of Nb₂O₅, SrTa₂O₆, LaLuO₃ and a bismuth borate.", "electronic_dielectric_constant": 4.98, "static_dielectric_constant": 25.8, "mean_born_charges_e": {"O": -2.63, "Pb": 3.16, "Ti": 4.77, "Zr": 5.26}}, "run_times": ["r²SCAN+rVV10 relaxation, perturbation theory with a field and Allen–Feldman sums in our DFT code (99 atoms): 559 s on 16 vCPUs (AMD EPYC)."]}